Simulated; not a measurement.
{"step": "SiH3I* → SiH3* + I*", "face": "ScSi(010)", "about": "Part of a network of reactions for the thermal atomic layer deposition of ScSi on itself. The slab was cut from the crystal at rev-vdW-DF2's lattice (a = 3.975, b = 9.870, c = 3.658 Å), and is 7.6 Å thick, with its lowest 50% of atoms held and Sc and Si outermost. In rev-vdW-DF2 it had the lowest surface energy of 26 endings of 9 low-index faces that aren't polar, each in its smallest cell, at chemical potentials midway between those of the film's equilibria with its two neighbouring solids. In rev-vdW-DF2's tests of this slab with Cl, CO and an adatom, a finer k-mesh than the energies' moved an energy of adsorption by up to 0.01 eV (0.6%), a wider cell (where the site was the same) by 0.007 eV (0.3%), and more held layers by 0.02 eV (1.1%), where the percentages are of those energies' mean size. Its low work function can bring the program's warning of density in the vacuum, but 7.5 Å more vacuum moved the energies of HN(CH₃)₂, CH₃ and Br by at most 0.001 eV (0.1% of their binding).", "method": "Plane-wave PAW DFT in our DFT code. rev-vdW-DF2 made the structures and vibrations, from starts that learned potentials proposed, and r²SCAN+rVV10, optB88-vdW and RPBE are single points on those structures. optB88-vdW is close kin to rev-vdW-DF2, so their agreement shows little, and RPBE has no dispersion, so it binds large fragments too weakly. A star marks what is adsorbed. Each fragment is alone in its cell on a clean face, where a film that grows is crowded and rough. Energies are electronic, with no zero-point energy unless they say so. The slab is Sc32Si32, with its lowest 32 atoms held, in a cell of 1.16 nm² by 25 Å, with a dipole correction. Its k-mesh is 2×2 shifted for structures and 3×3 for energies, which are extrapolated from a Gaussian smearing of 0.2 eV. Each energy had a search for lower electronic states. rev-vdW-DF2's also tested for a magnet, and the other methods have spin only where it found one. Wavenumbers are with the slab held still, so by the reduced mass the stretch of a bond to one of its atoms is too low, by up to about half where that atom is much the lighter. Reactants and products are each at their lowest found, and apart, from runs that aren't among those timed here. For a metal complex that any cycle doses, a whole silane, H2, O2, O3 and N2O, that is only among the forms in which it lands from the gas. Free molecules and solids were relaxed in rev-vdW-DF2 too, in cells and meshes of their own, and each method has one cutoff for them and the slab. Atoms count as bonded within 1.22 times the sum of their covalent radii plus 0.1 Å, and hollows of different stacking aren't told apart.", "search": "The learned potential PET-MAD began 18 scans and 40 guesses with the bonds half made, and refined the lowest, which it also tried at 24 other places. Another learned potential climbed from 32 copies of the lowest tops. A second search began from a low pose of SiH3I* that DFT had relaxed. DFT tried 3 of the lowest paths, and a lower one may exist. Moves between sites and conformers are taken to be faster than the step. One calculator jumped between all these structures, which is the likely cause of any warning on its trajectory's energy.", "known_errors": ["Against 15 barriers of small molecules on Ru, Rh, Ir and NiAl, derived from measurements (three are those of functionals that match molecular beams, one of them RPBE), the mean absolute error was 0.41 eV (46% of the mean size) in rev-vdW-DF2, 0.50 (55%) in r²SCAN+rVV10, 0.35 (39%) in optB88-vdW and 0.16 (18%) in RPBE. On average rev-vdW-DF2 put the 7 from the gas 0.56 eV (77%) too low, the 5 splittings on the surface 0.29 eV (31%) too low and the 3 recombinations 0.28 eV (22%) too high. In rev-vdW-DF2, 29 differences between them of over 0.2 eV (0.87 on average) were 58% off, and 86% had the right sign. So rev-vdW-DF2 missed our pass mark (0.2 eV and 25%, with differences under 50% off and 85% right in sign). RPBE met it. Trends between faces are barely tested. No measured case had a halogen, a precursor or a large ligand, or was on Mo or a silicide.", "A random 162 steps were searched again on PET-MAD alone, about three times as hard and from another seed. In rev-vdW-DF2 its top was over 0.1 eV lower (about 14% of a typical barrier) in 24, and that much higher in 11. Only 10 of the lower ones were converged saddles that lead to the products, and those were at most 0.5 eV lower.", "As a test of the program alone, VASP made r²SCAN+rVV10 single points on the same structures for 1099 steps of smaller fragments without spin. Its barriers differed from our DFT code's by a mean 0.004 eV (0.6% of their mean size), and by at most 0.03."], "outcome": "The top is a saddle that was converged on DFT's forces, with a negative curvature along its mode. DFT relaxations from its two sides gave the structures before and after it. Those could stop at 0.05 eV/Å, so either may be a shelf and no true minimum. The Si–I distance is already 3.20 Å in the minimum before this saddle, which is past what counts as a bond. ", "reaction_energy_eV": {"rev-vdW-DF2": -1.16, "r²SCAN+rVV10": -1.3, "optB88-vdW": -1.25, "RPBE": -1.41, "range": "0.25 eV, 20% of their mean size (0.14 eV without RPBE)", "signs": "agree"}, "in_rev-vdW-DF2": {"apart": {"SiH3I*": "Si to 2 Sc and 1 Si; H to 1 Sc (×2); I to 2 Sc", "I*": "I to 2 Sc", "SiH3*": "Si to 2 Sc; H to 1 Sc"}, "along_the_path": {"before": {"eV_against_the_top_on_the_structures_mesh": -0.05, "parting_Si1–I5_Å": 3.2, "bonded": "Si to 1 Sc; H to 1 Sc; I to 2 Sc"}, "top": {"eV_against_the_top_on_the_structures_mesh": 0.0, "parting_Si1–I5_Å": 3.61, "bonded": "Si to 2 Sc; H to 1 Sc; I to 2 Sc"}, "after": {"eV_against_the_top_on_the_structures_mesh": -0.35, "parting_Si1–I5_Å": 4.38, "bonded": "Si to 2 Sc; H to 1 Sc; I to 2 Sc"}}, "at_the_top": {"bonds_to_the_slab_Å": {"Si1–Sc(s)": [2.66, 3.18], "H3–Sc(s)": [2.19], "I5–Sc(s)": [2.96, 3.17]}, "own_bonds_Å": {"Si1–H2": 1.5, "Si1–H3": 1.58, "Si1–H4": 1.58}, "bader_charge_e": -1.33, "bader_charges_e": {"Si1": 1.36, "H2": -0.64, "H3": -0.71, "H4": -0.67, "I5": -0.68}, "work_function_eV": {"clean": 2.93, "with_it": 3.93}, "d_band_centre_of_the_bonded_atoms_when_clean_eV": 1.38, "largest_move_of_a_slab_atom_Å": 0.22, "wavenumbers_cm-1": "174i 35 41 93 109 133 238 370 470 728 839 1023 1677 1697 2080", "structure_Å": "Si1 0.00 0.00 2.28; H2 -0.15 -0.17 3.76; H3 -0.83 1.34 2.15; H4 1.48 0.54 2.14; I5 -2.86 -2.18 2.58; Sc(s) -1.57 1.74 0.13; Sc(s) 1.27 -0.85 0.11; Sc(s) -4.04 -0.99 0.15; Sc(s) -1.28 -3.50 0.18"}}, "notes": ["In rev-vdW-DF2, r²SCAN+rVV10, optB88-vdW, RPBE the top lies below the reactants or the products, so the barrier is at least the rise to the higher of those."], "doubts": ["Some of these results are doubtful; see the notes after them."], "notes_on_the_results": {"doubts": ["SiH3I* has a pose 0.40 eV lower in rev-vdW-DF2 that counts as broken, though its Si–I distance is only 3.20 Å, so its energy depends on where a bond is taken to end.", "On PET-MAD the molecule broke as it landed in 30 of 40 tries, so it probably also has a faster way to split than this one."]}, "run_times": ["a search for a fragment's poses with the learned potential PET-MAD (69 atoms): 177 s on 16 vCPUs (AMD EPYC).", "a search for a step's saddles with the learned potential PET-MAD, 2 runs (69 atoms): 644 to 1,208 s each on 16 vCPUs (Intel Xeon).", "rev-vdW-DF2 search for a saddle and its ends in our DFT code, with the learned potential PET-MAD choosing the steps, 4 runs (69 atoms): 283 to 1,021 s each on 16 vCPUs (AMD EPYC, Intel Xeon).", "rev-vdW-DF2 relaxation of a slab in our DFT code (64 atoms): 66 s on 16 vCPUs (Intel Xeon).", "rev-vdW-DF2 single point on a slab in our DFT code, with a search for lower electronic states, 3 runs (64 to 69 atoms): 26 to 317 s each on 16 vCPUs (AMD EPYC, Intel Xeon).", "r²SCAN+rVV10 single point on a slab in our DFT code, with a search for lower electronic states, 2 runs (64 to 69 atoms): 99 to 143 s each on 16 vCPUs (AMD EPYC).", "optB88-vdW single point on a slab in our DFT code, with a search for lower electronic states, 2 runs (64 to 69 atoms): 34 to 72 s each on 16 vCPUs (AMD EPYC).", "RPBE single point on a slab in our DFT code, with a search for lower electronic states, 2 runs (64 to 69 atoms): 29 to 48 s each on 16 vCPUs (AMD EPYC, Intel Xeon).", "searches for saddles and their ends with a learned potential, and not DFT (69 atoms): 14 s on one shared H100.", "rev-vdW-DF2 force constants of an adsorbate by finite differences in our DFT code (69 atoms): 309 s on 16 vCPUs (AMD EPYC)."]}